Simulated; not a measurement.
{"formula": "BaYTe2F", "space_group": "P4/mmm", "property": "spin–orbit splittings at the band edges", "method": {"name": "r²SCAN with spin–orbit coupling", "program": "dft", "known_error": "In our tests on 11 semiconductors with no atom heavier than tellurium, r²SCAN's split-off energies were typically 5% under the measured ones (in Carrier and Wei, arXiv:cond-mat/0403409), while its gaps are usually too narrow, and its spin splittings have had only one test against measurement (Sakano et al., arXiv:1205.3005)."}, "notes": ["The bands, and so the gap, were made self-consistent with spin–orbit coupling, with no atom moved.", "The crystal has an inversion, which with time reversal keeps every level twofold, so no band's spins are split.", "The remaining notes are on the crystal's structure and ground state.", "Without spin–orbit coupling, a narrow gap in r²SCAN+rVV10 of a compound of Sb, Te, Hg or Tl can be too wide as well as too narrow."], "structure": {"cell": {"a": 6, "c": 4.368}, "sites": [["Ba", "1a", 0, 0, 0], ["Y", "1d", 0.5, 0.5, 0.5], ["Te", "2e", 0, 0.5, 0.5], ["F", "1c", 0.5, 0.5, 0]], "relaxed_in": "r²SCAN+rVV10", "starting_structure": "a calculated one from the Alexandria database"}, "values": {"r²SCAN_gap_without_the_coupling_eV": 1.16, "r²SCAN_gap_with_the_coupling_eV": 1.13, "valence_top_at": "Γ", "conduction_bottom_at": "Γ", "valence_spin_splitting_meV": 0, "valence_spin_splitting_coefficient_α_eV_Å": 0, "conduction_spin_splitting_meV": 0, "conduction_spin_splitting_coefficient_α_eV_Å": 0}, "ground_state": {"method": "r²SCAN+rVV10", "program": "dft", "energy_above_hull_meV_per_atom": 82, "magnetic_order": "none"}, "notes_on_the_results": {"notes": ["Without the coupling, neither edge is a threefold level that lies clear of the other bands, so no split-off energy is given."]}, "run_times": {"this_property": ["r²SCAN single point, 2 runs (5 atoms): 5 s (54 k-points) and 9 s (250 k-points) on 4 vCPUs (AMD EPYC).", "r²SCAN single point with band energies, 2 runs (5 atoms, 54 k-points): 6 s (bands at 8 k-points) and 11 s (bands at 57 k-points) on 4 vCPUs (AMD EPYC).", "r²SCAN+SOC single point with band energies (5 atoms, 54 k-points, with a search for the band edges over many further k-points): 8 s on 16 vCPUs (AMD EPYC).", "Together these used 4.2 vCPU-minutes."]}}